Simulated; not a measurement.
{"material": "amorphous Zr₉₂Hf₈ oxide", "family": "amorphous high-κ oxides", "design": {"base": "Zr", "second": "Hf", "second_percent": 8, "third": null, "third_percent": 0, "fourth": null, "fourth_percent": 0, "nitrogen": 0}, "nominal_atomic_percent": {"Hf": 2.67, "O": 66.67, "Zr": 30.67}, "method": "The learned potential PET-MAD-S 1.6 cooled 6 melts of about 100 atoms (starting temperature 3500 to 4200 K) at 80 to 280 K/ps, with its pressure corrected to DFT's, to 45% of their starting temperature, and then to 300 K in a few ps. r²SCAN+rVV10 then relaxed each glass's atoms and volume at 0 K. Springs kept the hot anions from pairing. So fast a quench leaves more disorder than a real glass has, and the composition may really crystallise or unmix. VASP then calculated the cells in r²SCAN+rVV10 at one k-point, without spin. A cell counts as relaxed if no force is over 0.15 eV/Å. A learned potential proposes how the ions follow a strain or a field, and directions in which it slides are pinned. That can leave one cell's modulus a fifth too high. The moduli are Voigt's averages, an upper bound. Neighbours are counted within 1.32 times the cation's usual distance to its three nearest anions, and their means are over the cations. The mean bond length averages each kind of bond's median. The formation energy is from the elements' crystals and molecules, whose runs had their own cutoff and k-meshes, with no correction. The electrons' responses are plain r²SCAN's. The spectrum is of independent electrons on a finer mesh, with the empty bands raised by HSE06's shift. Tauc's line is fitted where α is 30,000 to 200,000 per cm, and no gap is given where it ends well below the cells' lowest transitions. The index is at 633 nm, from ε∞ in a finite field, with that spectrum's dispersion.", "check_against_measurements": {"summary": "Against measurements on dense films and bulk glasses of oxides and oxynitrides, this method's mean error, and its root-mean-square error in a change, were: density 1% low and 5% (45 cases); Young's modulus 18% low and 21% (29 cases); index 1% high and 3% (34 cases); dielectric constant κ 3% low and 37% (76 cases); Tauc gap 13% low and 23% (31 cases, and 1 with no value). Over amorphous materials of all sorts, they were 1% high and 2% for 50 bond lengths, and 1% high and 13% for 53 coordination numbers. No formation energy or thermal conductivity was compared.", "properties": {"density": {"bar": "met", "least_change_taken_as_resolved": "12%"}, "Young's modulus": {"bar": "missed, with an error in a change of 21% (23% among films), against a bar of 11% and 64% for predicting no change", "least_change_taken_as_resolved": "26%"}, "refractive index": {"bar": "missed, with an error in a change of 4.1% among films, against a bar of 3.5% and 19% for predicting no change", "least_change_taken_as_resolved": "7%"}, "dielectric constant κ": {"bar": "missed, with an error in a change of 37% (45% among films), against a bar of 15% and 90% for predicting no change", "least_change_taken_as_resolved": "57%"}, "Tauc gap": {"bar": "missed, with an error in a change of 23%, against a bar of 9% and 39% for predicting no change", "least_change_taken_as_resolved": "26%"}, "mean bond length": {"bar": "missed, with an error in a change of 2.7% among films, against a bar of 2% and 22% for predicting no change", "least_change_taken_as_resolved": "4%"}, "mean coordination number": {"bar": "missed, with an error in a change of 13% (15% among films), against a bar of 10% and 69% for predicting no change", "least_change_taken_as_resolved": "17%"}}}, "known_limit": "In the comparison with measurements, five of nine films with much La or Zr had a calculated κ of 1.6 to 1.8 times the measured one, though two of LaLuO₃ had a third too little. So a rise in κ that comes from adding either may not be real.", "density_g_per_cm3": {"mean": 5.83, "standard_error": 0.103, "cells": 6}, "youngs_modulus_gpa": {"mean": 147.42, "standard_error": 8.823, "cells": 5}, "refractive_index": {"mean": 2.21, "standard_error": 0.016, "cells": 4}, "static_dielectric_constant": {"mean": 24.77, "standard_error": 1.531, "cells": 4}, "tauc_gap_ev": {"mean": 5.049, "standard_error": 0.031, "cells": 4}, "mean_coordination": {"mean": 6.55, "standard_error": 0.098, "cells": 6}, "mean_bond_length_angstrom": {"mean": 2.135, "standard_error": 0.008, "cells": 6}, "formation_energy_ev_per_atom": {"mean": -3.664, "standard_error": 0.007, "cells": 6}, "reuss_lower_bound_on_youngs_modulus_gpa": 137.055, "neighbours": {"Hf": {"O": {"number": 6.312, "median_distance_angstrom": 2.108}}, "O": {"Hf": {"number": 0.252, "median_distance_angstrom": 2.108}, "Zr": {"number": 3.022, "median_distance_angstrom": 2.137}}, "Zr": {"O": {"number": 6.571, "median_distance_angstrom": 2.137}}}, "spectrum": {"note": "Near and below the gap it includes the defect states that so fast a quench leaves.", "photon_energy_ev": [4.0, 4.5, 5.0, 5.5, 6.0, 6.5, 7.0, 7.5, 8.0], "epsilon_2": [0.0, 0.0, 0.023, 0.398, 1.585, 3.28, 4.938, 5.901, 6.188]}, "notes_on_the_results": {"remarks": ["2 of the 6 melts showed Bragg peaks at first, and ended amorphous only when cooled again, faster.", "Cell 1 gave no elastic constants. They came out unstable, which this method's noise can cause.", "HSE06's highest filled and lowest empty levels at Γ, which may be a defect's, lie 5.05, 4.83, 5.11, 4.87 eV apart in the cells. It puts the six levels on each side of the gap 1.13 eV further apart, on average, than r²SCAN does.", "Tauc's line is fitted to the cells' mean r²SCAN spectrum of independent electrons, raised by that much, where α is 30,000 to 200,000 cm⁻¹. α first reaches 10,000 cm⁻¹ at 5.20 eV and 100,000 cm⁻¹ at 5.80 eV.", "The cells' own indices are 2.250, 2.195, 2.217, 2.176, and those cells' mean density is 5.937 g/cm³."]}, "run_times": ["melt and quench on the learned potential PET-MAD-S 1.6 (with VASP's single points, to correct its pressure), 6 runs (99 to 102 atoms): 4,751 to 11,082 s each on 4 vCPUs (AMD EPYC).", "r²SCAN+rVV10 relaxation in VASP, 6 runs (99 to 102 atoms): 320 to 916 s each on 16 vCPUs (AMD EPYC).", "r²SCAN response to a field in VASP, 4 runs (99 to 102 atoms): 1,054 to 2,153 s each on 16 vCPUs (AMD EPYC, Intel Xeon).", "r²SCAN+rVV10 force constants in VASP, 4 runs (99 to 102 atoms): 506 to 771 s each on 16 vCPUs (AMD EPYC).", "r²SCAN+rVV10 elastic constants in VASP, with no result: 1,333 s on 16 vCPUs (Intel Xeon).", "HSE06 levels in VASP, 4 runs (99 to 102 atoms): 267 to 360 s each on 16 vCPUs (AMD EPYC, Intel Xeon).", "r²SCAN optical spectrum in VASP, 4 runs (99 to 102 atoms): 689 to 973 s each on 16 vCPUs (AMD EPYC, Intel Xeon).", "r²SCAN+rVV10 elastic constants in VASP, 5 runs (99 to 102 atoms): 815 to 4,651 s each on 16 vCPUs (AMD EPYC)."]}